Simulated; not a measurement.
{"formula": "Rb2Sn2O3", "space_group": "R-3m", "property": "effective masses", "method": {"name": "r²SCAN without spin–orbit coupling or phonons, as the bare bands' conductivity masses, averaged over each edge's carriers at 300 K", "program": "The DFT code and BoltzTraP2 26.3.1", "known_error": "In our tests against HSE06 with spin–orbit coupling, r²SCAN's mean masses were 8% off for the electrons of 12 semiconductors and 13% off for the holes of nine, which were mostly too light."}, "notes": ["A carrier's mass is the harmonic mean over directions.", "The distance to the next band is the least at one k-point, among the states within 0.1 eV of the edge.", "Spin–orbit coupling on its heavy atoms can change the masses markedly.", "The remaining notes are on the crystal's structure and ground state.", "The gap in r²SCAN is typically 20 to 30% too narrow, by our tests."], "structure": {"cell": {"a": 6.111, "c": 15.128}, "sites": [["Rb", "3a", 0, 0, 0], ["Rb", "3b", 0, 0, 0.5], ["Sn", "6c", 0, 0, 0.2357], ["O", "9d", 0.5, 0, 0.5]], "relaxed_in": "r²SCAN", "starting_structure": "a measured one from the Crystallography Open Database"}, "values": {"electron_mass_mₑ": 0.47, "electron_masses_by_direction_mₑ": {"in the ab plane": 0.42, "along c": 0.62}, "electron_density_of_states_mass_mₑ": 0.79, "effective_density_of_conduction_states_at_300_K_per_cm3": 1.8e+19, "conduction_bottom_at": "Γ", "distance_to_the_next_conduction_band_eV": 0.0, "hole_mass_mₑ": 0.28, "hole_masses_by_direction_mₑ": {"in the ab plane": 0.24, "along c": 0.37}, "hole_density_of_states_mass_mₑ": 0.26, "effective_density_of_valence_states_at_300_K_per_cm3": 3.4e+18, "valence_top_at": "Γ", "distance_to_the_next_valence_band_eV": 2.18}, "ground_state": {"method": "r²SCAN", "program": "dft", "energy_above_hull_meV_per_atom": 0, "magnetic_order": "none"}, "notes_on_the_results": {"notes": ["Two bands meet at the conduction bottom."]}, "run_times": {"this_property": ["r²SCAN single point with band energies, 4 runs (7 atoms, 4×4×4 k-mesh): from 7 s (bands at 44 k-points) to 10 s (bands at 108 k-points) on 4 vCPUs (AMD EPYC), summing to 35 s.", "r²SCAN single point with band energies, 2 runs (7 atoms, 4×4×4 k-mesh, bands at 320 k-points): 5 to 6 s each on 16 vCPUs (AMD EPYC).", "BoltzTraP2, band interpolation and Boltzmann transport (7 atoms, 3 bands, 332 irreducible k-points): 11 s on 4 vCPUs (AMD EPYC).", "Together these used 6.0 vCPU-minutes."]}}